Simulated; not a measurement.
{"formula": "Ba2GaSbO", "space_group": "P2_1/m", "property": "dielectric response", "method": {"name": "r²SCAN perturbation theory for the field, and r²SCAN+rVV10 finite displacements for the vibrations, at 0 K", "program": "dft", "known_error": "In our tests against measurements, in r²SCAN, electronic permittivities of main-group and closed-shell compounds were typically 4% too high (65 crystals), and static ones under 20 were 4% off (85, mostly measured at room temperature)."}, "notes": ["In our tests on crystals that have gaps under 1.5 eV and no Pb or Bi, the electronic permittivity was up to 40% off.", "The indices and the reflectance, at normal incidence, hold well below the gap and above the vibrations, and the polarisability is by Clausius and Mossotti's relation. A single permittivity is a mean over directions, and the single index and the reflectance follow from the mean electronic permittivity. The principal indices are listed lowest first, and the birefringence is their spread.", "Tensors have x along a and y in the plane of a and b, and a Born tensor is that of the atom at its site's listed position, with a row for each direction of the field. An element's sites are numbered in the structure's order.", "The listed frequencies are harmonic, at Γ and transverse, with each degenerate set given once. Stability away from Γ wasn't calculated.", "The values leave out spin–orbit coupling."], "caution": "Some of these results are doubtful; see the notes after them.", "values": {"static_permittivity": 18.2, "electronic_permittivity": 9.8, "ionic_permittivity": 8.38, "refractive_index": 3.13, "principal_refractive_indices": [2.738, 3.186, 3.428], "birefringence": 0.69, "reflectance_below_the_gap": 0.266, "electronic_polarisability_Å3_per_formula_unit": 26.6, "static_permittivity_tensor": [[20.4, 0, -3.1], [0, 19.5, 0], [-3.1, 0, 14.6]], "electronic_permittivity_tensor": [[9.36, 0, -1.22], [0, 11.8, 0], [-1.22, 0, 8.29]], "born_charges_e": [{"site": "Ba1", "mean": 2.34, "tensor": [[3.41, 0, 0.03], [0, 1.62, 0], [-0.44, 0, 2.0]]}, {"site": "Ba2", "mean": 2.83, "tensor": [[2.55, 0, -0.21], [0, 2.79, 0], [0.21, 0, 3.14]]}, {"site": "Ga", "mean": 0.87, "tensor": [[0.5, 0, 0.56], [0, 1.78, 0], [0.37, 0, 0.33]]}, {"site": "Sb", "mean": -3.1, "tensor": [[-2.53, 0, 0.29], [0, -3.94, 0], [0.08, 0, -2.83]]}, {"site": "O", "mean": -2.94, "tensor": [[-3.93, 0, -0.66], [0, -2.26, 0], [-0.22, 0, -2.63]]}], "infrared_active_frequencies_cm-1": [66, 77, 81, 96, 111, 115, 131, 145, 150, 248, 295, 479], "permittivity_that_each_adds": [0.0, 0.22, 2.83, 1.28, 1.06, 0.28, 0.42, 0.57, 0.02, 0.68, 0.6, 0.42], "other_optical_frequencies_cm-1": [43, 55, 66, 74, 74, 81, 87, 103, 112, 135, 147, 154, 247, 301, 471], "highest_polar_longitudinal_frequency_cm-1": 517}, "structure": {"cell": {"a": 6.807, "b": 4.539, "c": 9.98, "beta": 104.46}, "sites": [["Ba", "2e", 0.1864, 0.25, 0.4088], ["Ba", "2e", 0.7045, 0.25, 0.9135], ["Ga", "2e", 0.649, 0.25, 0.3235], ["Sb", "2e", 0.1736, 0.25, 0.7881], ["O", "2e", 0.3729, 0.25, 0.2205]], "relaxed_in": "r²SCAN+rVV10", "starting_structure": "a calculated one from the Alexandria database"}, "ground_state": {"method": "r²SCAN+rVV10", "program": "dft", "energy_above_hull_meV_per_atom": 60, "magnetic_order": "none"}, "notes_on_the_results": {"notes": ["The least direct gap is only 0.52 eV in r²SCAN+rVV10, whose gaps are usually too narrow, so the electronic permittivity and the figures that grow with it may be too large. In our tests r²SCAN's ε∞ was 7% above measurement in GaAs, but 29% in Cu₂O, whose band edge has d states.", "Of the 8.38 that the ions add to the mean permittivity, 2.83 comes from the vibration at 81 cm⁻¹ (kinetic energy 45% Sb, 39% Ba and 14% Ga), 1.28 from that at 96 cm⁻¹ (48% Sb and 44% Ba) and 1.06 from that at 111 cm⁻¹ (55% Ba and 43% Sb). The lowest vibration that adds 0.1 or more is at 77 cm⁻¹ (93% Ba), and adds 0.22. The polar vibrations' mean frequency, weighted by what each adds and taken over inverse squares, is 103 cm⁻¹.", "The lowest optical vibration's kinetic energy is 59% Ba and 27% Sb, and the highest one's 83% O and 16% Ga.", "The structure's symmetry forbids piezoelectricity.", "The remaining notes are on the crystal's structure and ground state.", "In r²SCAN+rVV10, a gap as narrow as this crystal's is often half the real one, or less."]}, "run_times": {"this_property": ["r²SCAN+rVV10 finite-difference Γ-point phonons with their ground state (10 atoms, 120 k-points): 2.4 min on 16 vCPUs (Intel Xeon).", "r²SCAN DFPT permittivity and Born charges with their ground state (10 atoms, 120 k-points, further k-points of its own for the field's response): 89 s on 16 vCPUs (AMD EPYC).", "Together these used 63 vCPU-minutes."]}}